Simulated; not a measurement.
{"formula": "MgZnW2N4", "space_group": "P-3m1", "property": "electronic permittivity and Born charges", "method": {"name": "HSE06 perturbation theory, with the ions held, on the structure from r²SCAN", "program": "dft", "known_error": "In our tests of HSE06 on 19 crystals without moments, the electronic permittivity was typically 2% from the measured one, and at worst 35% too low."}, "notes": ["The indices and the reflectance, at normal incidence, hold well below the gap and above the vibrations, and the polarisability is by Clausius and Mossotti's relation. A single permittivity is a mean over directions, and the single index and the reflectance follow from the mean electronic permittivity. The principal indices are listed lowest first, and the birefringence is their spread.", "Tensors have x along a and y in the plane of a and b, and a Born tensor is that of the atom at its site's listed position, with a row for each direction of the field. An element's sites are numbered in the structure's order.", "The structure's stability wasn't tested in HSE06.", "The values leave out spin–orbit coupling."], "caution": "Some of these results are doubtful; see the notes after them.", "values": {"electronic_permittivity": 10.3, "refractive_index": 3.21, "principal_refractive_indices": [2.575, 3.488, 3.488], "birefringence": 0.913, "reflectance_below_the_gap": 0.276, "electronic_polarisability_Å3_per_formula_unit": 14.1, "electronic_permittivity_tensor": [[12.2, 0, 0], [0, 12.2, 0], [0, 0, 6.63]], "born_charges_e": [{"site": "Mg", "mean": 2.65, "tensor": [[2.08, 0, 0], [0, 2.08, 0], [0, 0, 3.78]]}, {"site": "Zn", "mean": 2.73, "tensor": [[2.55, 0, 0], [0, 2.55, 0], [0, 0, 3.1]]}, {"site": "W", "mean": 1.5, "tensor": [[1.79, 0, 0], [0, 1.79, 0], [0, 0, 0.92]]}, {"site": "N1", "mean": -2.12, "tensor": [[-2.16, 0, 0], [0, -2.16, 0], [0, 0, -2.03]]}, {"site": "N2", "mean": -2.07, "tensor": [[-1.94, 0, 0], [0, -1.94, 0], [0, 0, -2.32]]}]}, "structure": {"cell": {"a": 2.907, "c": 10.664}, "sites": [["Mg", "1a", 0, 0, 0], ["Zn", "1b", 0, 0, 0.5], ["W", "2d", "1/3", "2/3", 0.2475], ["N", "2d", "1/3", "2/3", 0.6306], ["N", "2d", "1/3", "2/3", 0.874]], "relaxed_in": "r²SCAN", "starting_structure": "a calculated one from the Open Quantum Materials Database"}, "ground_state": {"method": "r²SCAN", "program": "dft", "energy_above_hull_meV_per_atom": 17, "magnetic_order": "none"}, "notes_on_the_results": {"notes": ["Where the gap without exact exchange is narrow or closed, as it is here, HSE06's electronic permittivity can be far off.", "The remaining notes are on the crystal's structure and ground state.", "At its size, the gap in r²SCAN is typically 20 to 40% too narrow, by our tests, and can be under half the real one."]}, "run_times": {"this_property": ["HSE06 single point (8 atoms, 72 k-points): 7 s on 16 vCPUs (Intel Xeon).", "HSE06 DFPT permittivity and Born charges with their ground state (8 atoms, 72 k-points, further k-points of its own for the field's response): 25 s on 16 vCPUs (AMD EPYC).", "Together these used 8.5 vCPU-minutes."]}}